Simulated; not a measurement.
{"film": "amorphous InGaZnO₄ (cooled at 270 K/ps)", "defect": "one Cl in place of an O", "series": "Cl atoms in place of O in amorphous InGaZnO₄ (cooled at 270 K/ps), from site to site", "method": "Plane-wave PAW DFT in our DFT code, at the one k-point (¼, ¼, ¼) and at the film's own fixed lattice. r²SCAN found the structures, with the middle of a smooth cutoff at 330 eV in the searches and then at 540 eV. HSE06, DD-PBE0 and HISS are single points at those structures, at 510 eV. DD-PBE0 has 1/ε∞ = 0.279 of exact exchange, by the film's calculated ε∞, and HISS is a double range-separated hybrid. An even number of electrons was relaxed without spin, and then tested for a lower magnetic state in r²SCAN, but not in the hybrids. \"HSE06, relaxed\" is no single point, but has each structure converged again in HSE06. At each charge DFT relaxed starting structures about the site. Where a first round of those gave a form of the wanted sort, with an even number of electrons, a learned potential proposed more. The lowest form of that sort was taken, which needn't be the lowest in the cell. Where hops were searched, it then settled, step by step, into any lower minimum that it reaches with its charge kept, either over less than 0.2 eV or, if that minimum is no hop away, by a way no higher than its lowest hop. The film wasn't annealed about it. At +1 it's the ion Cl⁻ at the chosen O's site, or within 2.5 Å of it. At −1, r²SCAN searched for a form that traps two further electrons on metals, of which one lies within 4.2 Å of that site or of the ion. Where there is none, or the level (+1/−1) lies over the conduction edge, it's a shallow donor as far as this search shows, and any such trap is at most metastable. Its starts had the ion at or beside its site, so that form and level are for an ion that has had no time to diffuse away. Parting into a neutral vacancy and a distant ion is often lower, and is estimated apart, where both were calculated. That adds the vacancy's formation energy to that of the added ion that is its cell's lowest in r²SCAN, with no interaction or barrier. Charge 0 wasn't searched, since all three traps of one electron that we tested gave it to the band in a larger cell. A formation energy has the Fermi level at the same method's conduction edge, counts Cl from ½Cl₂ and O from ½O₂ at rest, and has Kumagai and Oba's correction for a charge's images. A level (q/q′) is the Fermi level at which those charges' lowest forms tie. Unless they say otherwise, levels are counted from the same method's conduction edge in the perfect cell, with its atoms at rest, so a positive one is in the band. The valence edge is that cell's highest filled level, and a level under it means that the holes would rather be in the band. Two charges' forms may lie at different places, and what is calculated from both then includes the energy of that move. The edges are from a 2×2×2 mesh through Γ. Electrons that spread over more than a quarter of the atoms are the band's, and give no value. Atoms' charges and spins, lengths and harmonic wavenumbers are r²SCAN's, the last with all but the defect's own atoms held. A free energy adds the ideal gases, those atoms' modes and an O₂'s spin states, less the chosen O's three modes for each O of the film that those atoms include or replace, and no other change in the film's vibrations or edges. To see whether the glass itself had relaxed, each of r²SCAN's forms was undone and relaxed, which can miss a gain. A form one hop away wasn't, and may include one. It's the end of a hop that was recorded, and others may end lower. In, Ga and Zn count as bonded to O, F or N within 2.65, 2.35 and 2.5 Å, and to Cl within 0.35 more. Two anions are bonded within 2.1 Å, or 2.3 with Cl. A metal's count of O leaves out an added O₂. Its bond to O is broken or made if it passes that length by 0.15 Å on both sides. Coordinates are in Å from the middle of the defect's anions, or from the O that has most of a lone hole, as are a form's distances to the chosen site and to other forms. The film's change leaves out any atom that is added or taken out, with its bonds.", "film's_making": "The film is modelled by 8 cubic, periodic and stoichiometric cells of 168 atoms, with no surface and no hydrogen of their own. A learned potential cooled each from a melt, at 270 K/ps from 1,900 to 700 K, at no pressure. r²SCAN relaxed the cells to zero pressure, though a cube keeps a shear stress of about 1 GPa, and aged them: it put a vacancy (neutral, and +2) or a proton at each O, or a hydride beside each metal atom, relaxed, undid that and relaxed again, and kept any form that was over 0.04 eV lower with no O–O or metal–metal bond. A wider search can still find lower ones. A sputtered or ALD film isn't made so, and its structure may differ.", "known_errors": "At 30 sites of ten such defects in three compositions, r²SCAN's search was repeated with up to twice the starts and other random shakes. Of their 55 forms, 51 kept their energy within 0.05 eV. The other four differed by 0.3 to 0.5 eV (20 to 35% of r²SCAN's mean gap), two each way, so a search can miss a lower form. The two that fell were among the five traps beside F or Cl, so the level (+1/−1) may well be too high, there by 0.15 eV. In cells four times as large, relaxed again in r²SCAN at the lower cutoff and with no new search, 55 formation energies moved by 0.13 eV, and 39 levels by 0.12 (root mean squares; both about 9% of that gap). Those of charged added O, of two holes and of two trapped electrons moved by up to 0.5. At the same structures, 16 r²SCAN levels differed in VASP by 0.04 eV, and 47 formation energies by 0.08 (root mean squares; 3 and 6% of that gap). At 15 sites this defect's formation energy at +1 was higher there, by 0.13 eV (9%) on average, for a reason that we haven't traced. From each method's conduction edge, 27 two-electron levels of added O, and of N, F or Cl in an O's place, lay on average 0.60 eV higher in r²SCAN than in the RPA with G₀W₀'s edge, and 0.42 higher in HSE06 (20 and 14% of G₀W₀'s gap). DD-PBE0's and HISS's differed from the RPA's by 2 and 4% of it (root mean squares).", "lab_check": "No energy or level of this defect in an amorphous film was compared with a measurement, so those and their trends with composition are unchecked. In crystals, the enthalpies of making ZnCl₂, GaCl₃ and InCl₃ from their metals' oxides and Cl₂, with O₂ given off, were compared with measured ones, at 298 K and with r²SCAN's harmonic modes. HSE06's were 0.06 eV off for each Cl (a root mean square; 25% of these small enthalpies), within our bar of 0.2 eV, r²SCAN's 28%, DD-PBE0's 24% and HISS's 9%. HSE06's changes between metals were off by 12% of the measured changes, within our bar of 50%. None has dispersion, which would lower these open crystals, so errors may cancel there. HSE06's gap of amorphous InGaZnO₄ is 21% under measured ones, and DD-PBE0's and HISS's are 8 to 9% over.", "cell": {"atoms": "In24 Ga24 Zn24 O96", "side_Å": 13.05, "film's_density_g/cm³": 5.75}, "site": "cell 2, site 133 (InGaZn2), an O that was chosen at random, apart from its cell's others", "that_O_in_the_perfect_film": {"its_metals_(and_how_many_O_each_has)": "Ga at 1.87 Å (4 O), Zn at 2.03 Å (4 O), Zn at 2.05 Å (4 O), In at 2.26 Å (6 O)", "Bader_charge_e": -1.31, "electron's_potential_energy_over_the_mean_at_O_eV": -0.53, "atoms_within_3.5_Å_of_it_xyz": "O 0.00 0.00 0.00; Ga -1.18 -0.91 -1.13; Zn 1.06 -1.70 0.33; Zn -0.76 0.98 1.64; In 0.85 1.84 -0.99; O -0.01 2.62 0.81; O -0.69 -2.62 -0.48; O -2.71 0.02 -1.25; O 2.49 -1.62 -0.90; O -0.42 -1.49 -2.75; O 0.58 0.65 3.10; O -0.66 1.76 -2.64; O 2.36 0.95 -2.13; O 2.91 1.67 0.58; Zn 3.38 0.07 -0.40; O 1.65 -2.18 2.10; O -2.59 0.81 2.15; In 1.79 -1.05 -2.79"}, "cell's_gap_eV": {"r²SCAN": 1.41, "HSE06": 2.52, "DD-PBE0": 3.5, "HISS": 3.42, "HSE06, relaxed": 2.54}, "calculated_static_permittivity_in_the_correction": 12.3, "charges": [{"charge": "+1", "starting_structures": "26", "it_is": "a chloride ion", "its_anions": [{"atom": "Cl", "its_metals_(and_how_many_O_each_has)": "Ga at 2.26 Å (3 O), Zn at 2.41 Å (3 O), Zn at 2.73 Å (4 O)", "Bader_charge_e": -0.64}], "from_the_chosen_site_Å": 1.55, "film's_change": {"furthest_move": "O by 1.52 Å", "move_over_0.5_Å": "9 O, 7 Zn, 2 In and 2 Ga", "bonds_broken": "4 In–O and 4 Zn–O", "bonds_made": "3 In–O, 1 Ga–O and 8 Zn–O"}, "atoms_within_3.5_Å_xyz": "Cl 0.00 0.00 0.00; Ga -1.07 -0.19 -1.98; Zn -0.23 2.16 1.05; Zn 1.03 -0.13 2.52; O 2.34 0.85 -1.58; O -1.32 -1.99 -1.97; Zn 3.11 -0.26 -0.16; O 2.57 -0.91 1.59; O -0.88 0.02 3.04; O -2.36 -1.78 1.24; O -2.08 1.29 -2.08; Zn -2.55 -0.03 1.96; O -2.10 2.09 1.37; O 1.27 1.92 2.33; O 0.02 -0.33 -3.48", "its_own_atoms'_wavenumbers_cm⁻¹": [286, 182, 151], "formation_energy_eV": {"r²SCAN": 1.08, "HSE06": 1.65, "DD-PBE0": 2.12, "HISS": 2.52, "HSE06, relaxed": 1.68}, "of_which_the_images'_correction_in_r²SCAN_eV": 0.07, "to_add_for_a_free_energy_eV": {"against": "1 bar of Cl₂ and 0.2 bar of O₂"}}, {"charge": "−1", "starting_structures": "42, of which 28 shared their charge with a band, or had no bond to hold it", "it_is": "a chloride ion, with two electrons trapped near it", "its_anions": [{"atom": "Cl", "its_metals_(and_how_many_O_each_has)": "Ga at 2.26 Å (3 O), Zn at 2.47 Å (3 O), Zn at 2.81 Å (4 O)", "Bader_charge_e": -0.66}], "trapped_electrons": {"of_the_highest_filled_level": "In with 4 O has 26% (and gains 0.80 e)"}, "from_the_chosen_site_Å": 1.42, "film's_change": {"furthest_move": "O by 1.60 Å", "move_over_0.5_Å": "9 O, 6 Zn, 2 In and 1 Ga", "bonds_broken": "5 In–O and 3 Zn–O", "bonds_made": "2 In–O, 1 Ga–O and 5 Zn–O"}, "atoms_within_3.5_Å_xyz": "Cl 0.00 0.00 0.00; Ga -1.16 -0.24 -1.93; Zn -0.33 2.13 1.22; Zn 0.96 -0.23 2.63; O 2.50 0.58 -1.54; O 2.44 -1.04 1.69; O -1.45 -2.04 -1.92; O -2.14 1.24 -2.04; O -2.31 -1.88 1.18; O 1.23 1.79 2.37; O -0.97 -0.10 3.07; Zn -2.60 -0.13 1.90; Zn 3.19 -0.48 -0.08; O -2.20 1.97 1.41; O -0.02 -0.50 -3.39", "its_own_atoms'_wavenumbers_cm⁻¹": [285, 172, 141], "trapped_electrons'_Kohn–Sham_level_from_the_conduction_edge_eV": {"r²SCAN": 0.2, "HSE06": -0.18, "DD-PBE0": -0.95, "HISS": -0.42}, "formation_energy_eV": {"r²SCAN": 2.27, "HSE06": 2.32, "DD-PBE0": 2.02, "HISS": 2.66}, "of_which_the_images'_correction_in_r²SCAN_eV": 0.11, "to_add_for_a_free_energy_eV": {"against": "1 bar of Cl₂ and 0.2 bar of O₂"}}], "between_the_charges'_forms_in_r²SCAN_Å": {"+1 and −1": 0.1}, "levels_from_the_conduction_edge_eV": {"(+1/−1)": {"r²SCAN": 0.59, "HSE06": 0.33, "DD-PBE0": -0.05, "HISS": 0.07}}, "stablest_of_these_charges_at_the_conduction_edge,_before_any_hop": {"r²SCAN": "+1", "HSE06": "+1", "DD-PBE0": "−1", "HISS": "+1"}, "those_methods_agree_on_it": false, "formation_energy_of_this_site's_bare_vacancy,_before_any_settling_elsewhere,_by_charge_eV": {"+2": {"r²SCAN": 2.94, "HSE06": 3.25, "DD-PBE0": 4.15, "HISS": 4.42, "HSE06, relaxed": 3.28}, "0": {"r²SCAN": 3.97, "HSE06": 3.74, "DD-PBE0": 3.8, "HISS": 4.16, "HSE06, relaxed": 3.74}}, "energy_of_filling_it_from_½Cl₂,_with_electrons_at_the_conduction_edge_eV": {"from charge 0 to +1": {"r²SCAN": -2.89, "HSE06": -2.08, "DD-PBE0": -1.68, "HISS": -1.64, "HSE06, relaxed": -2.06}, "from charge +2 to +1": {"r²SCAN": -1.86, "HSE06": -1.59, "DD-PBE0": -2.02, "HISS": -1.91, "HSE06, relaxed": -1.6}}, "if_it_parts_into_that_vacancy_and_a_distant_ion": {"added_ions_compared_in_this_cell": 1, "formation_energy_of_the_lowest_at_−1_eV": {"r²SCAN": -0.58, "HSE06": -0.47, "DD-PBE0": -0.95, "HISS": -1.05, "HSE06, relaxed": -0.52}, "its_sum_with_the_neutral_vacancy's_eV": {"r²SCAN": 3.39, "HSE06": 3.26, "DD-PBE0": 2.85, "HISS": 3.11, "HSE06, relaxed": 3.22}, "that_sum_over_the_searched_form_at_−1_eV": {"r²SCAN": 1.12, "HSE06": 0.94, "DD-PBE0": 0.84, "HISS": 0.45}, "level_(+1/−1)_with_that_sum,_from_the_conduction_edge_eV": {"r²SCAN": 1.15, "HSE06": 0.8, "DD-PBE0": 0.37, "HISS": 0.3, "HSE06, relaxed": 0.77}}, "notes": ["At charge +1, this is the form into which it settled while its hops were searched, 0.14 eV under the first search's lowest in r²SCAN. ", "At charge +1, the film doesn't go back once the defect is undone, but in r²SCAN stays 0.15 eV over where it began.", "At charge −1, in r²SCAN and HSE06, the highest filled level lies over the conduction edge or within 0.3 eV of it, so in a larger cell the band may take its electrons.", "At charge −1, relaxing in HSE06 led to another structure, with a move of 0.8 Å, so that has no value.", "At charge −1, the film doesn't go back once the defect is undone, but in r²SCAN stays 0.14 eV over where it began.", "In r²SCAN, HSE06 and HISS it's a shallow donor here, unless the ion can leave its site behind, and this form at −1 is at most metastable."], "note_on_the_runs": "A run of rough relaxations has up to four, with the time of all and the steps of the longest.", "run_times": ["rough r²SCAN relaxations of a search, in our DFT code, 41 runs (168 atoms): 132 to 3,324 s each on 4 vCPUs (AMD EPYC, Intel Xeon).", "relaxations with a learned potential, and not DFT (168 atoms): 7 s on one shared H100.", "r²SCAN relaxation and single point, in our DFT code, 7 runs (168 atoms): 163 to 468 s each on 8 vCPUs (AMD EPYC, Intel Xeon).", "single points in HSE06, DD-PBE0, HISS, with the search for lower states, in our DFT code, 3 runs (168 atoms): 43 to 65 s each on one H100.", "HSE06 relaxation and single point, in our DFT code, 3 runs (168 atoms): 24 to 33 s each on one H100.", "r²SCAN force constants by finite differences, in our DFT code, 4 runs (168 atoms): 232 to 661 s each on 8 vCPUs (AMD EPYC, Intel Xeon).", "the molecule Cl₂ in each method, with its modes, in our DFT code (2 atoms): 148 s on 8 vCPUs (AMD EPYC).", "the molecule O₂ in each method, in our DFT code (2 atoms): 69 s on one H200.", "rough r²SCAN relaxations of a search, in our DFT code (168 atoms): 31 s on 8 vCPUs (AMD EPYC).", "single points in HSE06, DD-PBE0, HISS, with the search for lower states, in our DFT code (168 atoms): 40 s on one H200.", "HSE06 relaxation and single point, in our DFT code (168 atoms): 22 s on one H200.", "single points in r²SCAN, HSE06, DD-PBE0, HISS, with the search for lower states, in our DFT code (168 atoms): 123 s on one H200.", "single points in HSE06, with the search for lower states, in our DFT code (168 atoms): 35 s on one H200."]}